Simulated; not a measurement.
{"formula": "La6CoRhIr2", "space_group": "R3", "property": "plasma frequency and Fermi velocity", "method": {"name": "r²SCAN", "program": "The DFT code and BoltzTraP2 26.3.1", "known_error": "In our tests on 28 metals, its plasma frequencies missed the measured ones by 13% in the median and were mostly too high, most of all in the magnets Fe and FeSn, at 1.7 and 2.6 times the measured."}, "notes": ["BoltzTraP2 interpolated the bands from 980 irreducible k-points. The sums over the Fermi surface are at 300 K, without spin–orbit coupling. The plasma frequency is Drude's, unscreened. All electrons are taken to have one mean free path λ, which isn't calculated. Correlations that make electrons heavier are left out.", "The remaining notes are on the crystal's structure and ground state.", "r²SCAN puts the magnetic metals Cr, Fe and Co too low in energy beside many of their compounds, so one that has been made can seem unstable, most of all where that element is among its competing phases."], "values": {"plasma_frequency_eV": 2.42, "rms_fermi_velocity_1e5_m_per_s": 3.72, "resistivity_times_mean_free_path_1e-16_ohm_m2": 33.0, "lowest_plasma_frequency_eV": 2.29, "highest_plasma_frequency_eV": 2.66, "resistivity_times_mean_free_path_along_best_axis_1e-16_ohm_m2": 27.6, "resistivity_times_mean_free_path_along_worst_axis_1e-16_ohm_m2": 36.6}, "structure": {"cell": {"a": 7.172, "c": 19.555}, "sites": [["La", "9b", 0.0001, 0.671, 0], ["La", "9b", 0.0006, 0.3251, 0.8351], ["Co", "3a", 0, 0, 0.9251], ["Rh", "3a", 0, 0, 0.4203], ["Ir", "3a", 0, 0, 0.084], ["Ir", "3a", 0, 0, 0.5806]], "relaxed_in": "r²SCAN", "starting_structure": "a calculated one from the Alexandria database"}, "ground_state": {"method": "r²SCAN", "program": "dft", "energy_above_hull_meV_per_atom": 87, "magnetic_order": "none"}, "notes_on_the_results": {"notes": ["The plasma frequency is 2.29 eV in the ab plane and 2.66 along c, with a root mean square of 2.42. On their own k-mesh, these sums have 0.47 states per eV and atom at the Fermi level.", "The resistivity times λ is 36.6 × 10⁻¹⁶ Ω m² in the ab plane and 27.6 along c, with a harmonic mean of 33.0."]}, "run_times": {"this_property": ["r²SCAN single point with band energies, 7 runs (10 atoms, 196 k-points): from 21 s (bands at 56 k-points) to 1.7 min (bands at 980 k-points) on 16 vCPUs (AMD EPYC), summing to 6.7 min.", "BoltzTraP2, band interpolation and Boltzmann transport, 4 runs (10 atoms, 6 bands): from 3 s (56 irreducible k-points) to 6 s (980 irreducible k-points) on 4 vCPUs (AMD EPYC), summing to 15 s.", "Together these used 1.8 vCPU-hours."]}}